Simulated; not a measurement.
{"formula": "CdS", "space_group": "F-43m", "property": "point defect", "of": {"defect": "In on Cd's site"}, "method": {"name": "r²SCAN supercell at one k-point, searched from several starting structures in PBEsol, corrected for its size, and set against HSE06's band edges, with the energies of the states that are stable or nearly so from a larger supercell of 128 atoms", "program": "VASP 6.6.1, with our DFT code for the band edges and the permittivity, and pydefect 0.10.1 for the correction", "known_error": "Twenty donors' levels were 0.15 eV from measured ones on average, but the seven deeper than 0.1 eV were 0.4 off and the worst 1.4; formation energies were 0.5 eV off for Schottky and Frenkel pairs, nearly all in halides, and a like calculation of neutral oxygen vacancies was 0.8 eV off; those tests had no larger supercell."}, "notes": ["Charges from +1 to −1 were calculated, in a supercell of 54 atoms whose images lie 12.5 Å apart. There, at one mean-value k-point, away from Γ, VASP relaxed eight defect structures with PBEsol, and then, with r²SCAN, the best at each charge that the defect held. A relaxation stops, often at its first step in the second functional, once it is predicted to gain under 4 meV more in the first or 8 meV in the second, and that gain is counted. One that runs out of steps may have up to 50 meV left. The size correction (after Kumagai and Oba) uses a static permittivity of 9.1.", "A DX centre isn't ruled out, since the search has missed that deep state of charge −1 in other such donors. Only the nearest neighbours are listed, so longer bonds may be left out.", "The remaining notes are on the crystal's structure and ground state.", "The gap in r²SCAN is typically 20 to 30% too narrow, by our tests."], "caution": "Some of these results are doubtful; see the notes after them.", "structure": {"cell": {"a": 5.878}, "sites": [["Cd", "4a", 0, 0, 0], ["S", "4c", 0.25, 0.25, 0.25]], "relaxed_in": "r²SCAN", "starting_structure": "a measured one from the Crystallography Open Database"}, "values": {"host_band_gap_eV": 2.11, "stable_charges": [1, 0], "further_charges_may_be_stable": true, "transition_levels": [{"charges": "+1/0", "above_valence_band_eV": 2.08, "below_conduction_band_eV": 0.03, "kind": "shallow donor"}], "formation_energy_with_fermi_level_at_valence_band_top_eV": {"+1": -1.72, "0": 0.36}, "formation_energy_with_fermi_level_in_mid_gap_eV": -0.66, "growth_for_these_energies": {"favours_the_defect": "most", "chemical_potentials_from_elements_at_0_K_eV": {"In": 0.0, "Cd": -0.21}, "in_equilibrium_with": ["solid InS from the Materials Project"]}}, "measured": ["Measured on CdS (P63mc): defect level below the conduction band 33.8 meV, or 0.0338 eV (for In, donor).", "Measured on CdS (P63mc): defect level below the conduction band 33.8 meV (for In, donor, Cd site).", "Measured on CdS (P63mc): defect level below the conduction band 0.03 eV (for In, donor, Cd site).", "Measured on CdS (P63mc): defect level below the conduction band 0.03 eV (for In, donor, on Cd site)."], "ground_state": {"method": "r²SCAN", "program": "our DFT code", "energy_above_hull_meV_per_atom": 0, "magnetic_order": "none"}, "notes_on_the_results": {"notes": ["Aligned by the mean electrostatic potential, HSE06's valence-band top lies 0.38 eV below r²SCAN's, and its conduction-band bottom 0.20 eV above r²SCAN's, whose gap is 1.53 eV with the supercell's settings. Unless it is said below, a deep level stays put while those edges move, so its depth changes by that edge's shift.", "With r²SCAN, VASP also relaxed the states that are stable or nearly so in a larger supercell, of 128 atoms whose images lie 16.6 Å apart, and corrected them likewise. That changed their energies by 0.00 eV at +1. The results include those changes, while the structures and any other state's energy are the first cell's. Counting from the valence-band top, the first cell alone gave (+1/0) shallow, about 0.027 eV from the conduction-band bottom by a hydrogen-like model.", "The level (+1/0) is shallow: no deeper state of its electron was found by a search that began in PBEsol, and a hydrogen-like model with a calculated band mass of 0.17 free-electron masses binds it by roughly 0.027 eV.", "At a charge of +1, it has 4 S at 2.47 Å, where Cd had 4 S at 2.55 Å.", "With the Fermi level at the valence-band top, the formation energy is 3.93 eV at a charge of −1. By these runs that charge is never stable, and in a larger cell the defect may not keep it.", "With the Fermi level less than 1.72 eV above the valence-band top its energy is below zero, so it would form until it had pushed the Fermi level back.", "Another form of this crystal is 3 meV per atom lower, so this one may be unstable to a distortion that this supercell can't hold."]}, "run_times": {"this_property": ["Our DFT code, r²SCAN single point (2 atoms, 6×6×6 k-mesh): 3 s on 4 vCPUs (AMD EPYC).", "Our DFT code, HSE06 single point (2 atoms, 6×6×6 k-mesh): 4 s on 16 vCPUs (AMD EPYC).", "Our DFT code, r²SCAN single point with band energies (2 atoms, 7×7×7 k-mesh, bands at 4 k-points): 4 s on 4 vCPUs (AMD EPYC).", "Our DFT code, r²SCAN DFPT Γ-point phonons, permittivity and Born charges with their ground state (2 atoms, 7×7×7 k-mesh, 9×9×9 k-mesh for the density and further k-points of its own for the field's response): 11 s on 4 vCPUs (AMD EPYC).", "pydefect, finite-size charge corrections, 12 runs: 2 to 3 s each on 4 vCPUs (AMD EPYC), summing to 35 s.", "Its runs, timed or not, include those on the perfect crystal, and any on an element, but not those behind its hull of competing phases."]}}